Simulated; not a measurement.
{"formula": "TlCeMnS3", "space_group": "Pnma", "property": "electric field gradients and quadrupole couplings", "method": {"name": "r²SCAN", "program": "dft", "known_error": "In our tests on 74 crystals, none a known magnet or with a U, 83 quadrupole couplings lay typically 10% from the measured ones, but small ones can be far off, and in four salts with nearly degenerate d orbitals Fe's Mössbauer splittings were mostly 1.6 to 3 times too large."}, "notes": ["The gradients are for atoms at rest. Vzz is the tensor's principal value of largest size. A coupling is the size of eQVzz/h, for the isotope's tabulated quadrupole moment Q (Stone, IAEA, INDC(NDS)-0833, 2021). A site's number counts its element's sites in the structure's order.", "Spin–orbit coupling is left out, which can move the gradients at and beside Tl and Ce. In our tests it moved some heavy elements' by next to nothing, and Bi's in Bi₂Se₃ by over half.", "We haven't compared a gradient at Tl with measurement, so the known error doesn't cover it.", "The gradients are those of the magnetic state, whose order, uneven filling of the orbitals or slight distortion can give a site a gradient or an asymmetry that the structure's symmetry forbids. Where it makes a site's atoms differ, the largest is given. An NQR line leaves out the hyperfine field of that order, which would split it.", "The remaining notes are on the crystal's structure and ground state.", "r²SCAN leaves the 4f electron of trivalent Ce at the Fermi level, which can make an insulator a metal. A partly filled 4f shell has several states in r²SCAN, and a calculation can end in one that is up to 0.1 eV per atom above the lowest.", "r²SCAN can choose the wrong magnetic order, or give one to a crystal that really has none."], "caution": "The crystal's structure or ground state is in some doubt; see the notes after the results.", "values": {"sites": {"Tl": {"Vzz_1e21_V_per_m2": -5.42, "asymmetry": 0.26}, "Ce": {"Vzz_1e21_V_per_m2": null}, "Mn": {"Vzz_1e21_V_per_m2": 4.54, "asymmetry": 0.21, "Vzz_axis": "at 64° to its shortest bond (to S)", "isotope": "55Mn", "quadrupole_coupling_size_MHz": 36.2, "highest_NQR_line_MHz": 10.8}, "S1": {"Vzz_1e21_V_per_m2": 1.97, "asymmetry": 0.12, "isotope": "33S", "quadrupole_coupling_size_MHz": 3.31, "highest_NQR_line_MHz": 1.66}, "S2": {"Vzz_1e21_V_per_m2": 3.41, "asymmetry": 0.44, "isotope": "33S", "quadrupole_coupling_size_MHz": 5.72, "highest_NQR_line_MHz": 2.95}, "S3": {"Vzz_1e21_V_per_m2": -2.23, "asymmetry": 0.51, "isotope": "33S", "quadrupole_coupling_size_MHz": 3.75, "highest_NQR_line_MHz": 1.95}}}, "structure": {"cell": {"a": 11.456, "b": 4.272, "c": 12.031}, "sites": [["Tl", "4c", 0.1615, 0.25, 0.0107], ["Ce", "4c", 0.0135, 0.25, 0.671], ["Mn", "4c", 0.2478, 0.25, 0.2965], ["S", "4c", 0.1095, 0.25, 0.4436], ["S", "4c", 0.2798, 0.25, 0.7075], ["S", "4c", 0.4515, 0.25, 0.3275]], "relaxed_in": "r²SCAN", "starting_structure": "a calculated one from the Open Quantum Materials Database"}, "ground_state": {"method": "r²SCAN", "program": "dft", "energy_above_hull_meV_per_atom": 10, "magnetic_order": "antiferromagnetic"}, "notes_on_the_results": {"notes": ["In 10²¹ V/m², Vzz comes out as +6.61 (asymmetry 0.06) at Ce. That isn't given as a value, since the f shell may be partly filled, and this calculation can't be relied on for which of its orbitals are filled.", "By Löwdin's projections, Mn's d orbitals hold 5.41 electrons, and dxy + dx²−y² − (dxz + dyz)/2 − dz² is +0.06, with z along the axis of Vzz. These counts move charge from anions to cations, so they compare only between sites with like neighbours, and to about 0.03 electron. A positive imbalance makes Vzz more positive, but uneven p orbitals, which aren't counted, often outweigh it.", "The remaining notes are on the crystal's structure and ground state.", "Beside the open 4f shell of trivalent Ce, the gap in r²SCAN usually opens at the 4f levels, and one of this size was typically a third of HSE06's in our tests."]}, "run_times": {"this_property": ["r²SCAN single point with electric field gradients (48 atoms, 45 k-points, spin-polarised): 10 min on 32 vCPUs (Intel Xeon).", "r²SCAN single point (48 atoms, 45 k-points, spin-polarised): 12 min on 32 vCPUs (Intel Xeon).", "Together these used 12 vCPU-hours."]}}